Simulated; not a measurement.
{"formula": "CrCoPt2", "space_group": "I4/mmm", "property": "optical response and colour of a metal", "method": {"name": "r²SCAN", "program": "dft", "known_error": "In our tests on 21 metals, its reflectance near 633 nm missed the measured one by 4 percentage points in the median, but by 19 to 28 in copper, TiN and AuAl₂, and in an earlier test by 38 in VN."}, "notes": ["The spectrum is that of independent particles, without local fields or spin–orbit coupling. The free electrons' damping isn't calculated, but taken as 0.1 eV. The transitions between bands are smeared by 0.1 eV, and their lifetimes, which would smooth peaks and dips, are left out.", "A reflectance is a flat surface's at normal incidence, and the colour is that of its mirror reflection in daylight. They and ε are means over polarisations. The film is free-standing and has that mean ε, and the sunlight is AM1.5G. The sphere is far smaller than the wavelength, and a value for a range is a mean over photon energy.", "These are the figures of the magnetic order that is given, and can change much with that order. The plasma energy and colour can be far off if the moments are false. Its magnetic order, with its orbitals, has less symmetry than the structure, and so adds to any difference between polarisations. Domains, or warmth, would average that part out.", "The lowest plasmon is taken as the first energy at which ε₁ rises through zero with an ε₂ under 2, or under 5 if that zero is sharp.", "The remaining notes are on the crystal's structure and ground state.", "r²SCAN puts the magnetic metals Cr, Fe and Co too low in energy beside many of their compounds, so one that has been made can seem unstable, most of all where that element is among its competing phases.", "r²SCAN can give a metal moments that are too large, or that the real one lacks, and can choose the wrong order."], "caution": "The crystal's structure or ground state is in some doubt; see the notes after the results.", "structure": {"cell": {"a": 3.842, "c": 7.513}, "sites": [["Cr", "2a", 0, 0, 0], ["Co", "2b", 0, 0, 0.5], ["Pt", "4d", 0, 0.5, 0.25]], "relaxed_in": "r²SCAN", "starting_structure": "a calculated one from the Alexandria database"}, "values": {"unscreened_plasma_energy_of_free_electrons_eV": 4.14, "polarisation_of_plasmon_and_onset": "across c", "lowest_plasmon_eV": null, "interband_onset_eV": null, "reflectance_percent": {"450 nm": 57, "550 nm": 63, "633 nm": 66, "650 nm": 67}, "permittivity_at_633_nm": {"ε1": -9.9, "ε2": 29}, "interband_ε2": {"0.5 eV": 88, "0.75 eV": 49, "1 eV": 62, "1.25 eV": 53, "1.5 eV": 39, "2 eV": 27, "3 eV": 16, "5 eV": 7.5}, "plasmonic_quality_−ε1/ε2_at_633_nm": 0.35, "colour_CIELAB": {"L*": 84, "a*": 1, "b*": 6, "C*": 6}, "sunlight_absorbed_by_an_opaque_piece_percent": 34, "daylight_through_a_10_nm_film_percent": 18, "width_of_hyperbolic_range_eV": null, "absorption_of_a_small_sphere_in_water_um2_per_um3": {"400 to 700 nm": 13, "700 to 1350 nm": 3.1}, "mean_interband_ε2_from_800_to_2500_nm": 55}, "ground_state": {"method": "r²SCAN", "program": "dft", "energy_above_hull_meV_per_atom": 58, "magnetic_order": "antiferromagnetic", "kind_of_order_is_decided_in_this_method": false}, "notes_on_the_results": {"notes": ["The free electrons' plasma energy is 4.14 eV (4.6 across c and 2.9 along c). The plasmon is given for light polarised across c, where the crystal conducts best. That polarisation's ε₁ first rises through zero at 0.89 eV, but with an ε₂ of 57 that is too damped to count as a plasmon. That polarisation has no plasmon up to 24 eV.", "For light polarised across c, the ε₂ of the transitions between bands is already over 1 at 0.3 eV, the lowest energy that is looked at, so no onset is given.", "At 633 nm, depending on the polarisation, the reflectance runs from 63 to 70%, a contrast of 7 points.", "The absorption of a small sphere of it in water has no strong, clear peak between 0.5 and 5 eV, but rises to 68 μm² per μm³ by 5 eV. The sphere's plasmon needs ε₁ near −3.5 and a small ε₂.", "From 0.34 eV to 1.22 eV, ε₁ is negative for one polarisation and positive for another, and that is the widest of several such stretches. But to count as hyperbolic it has to be larger in size than ε₂ in both, and no such range is 0.05 eV wide. Within that stretch it comes nearest at 0.78 eV, where ε is −13 + 52i across c and 21 + 55i along c.", "The order of its spins splits polarisations that the structure makes alike, so its contrast between polarisations and any hyperbolic range may owe something to that order, and aren't given as values.", "The remaining notes are on the crystal's structure and ground state.", "Another structure of this formula, one from the Materials Project in space group P4/mmm, lies 12 meV per atom below the crystal.", "The magnetic order is undecided, since the lowest states are too close to rank with confidence.", "In its magnetic order, a distortion strains the crystal by up to 0.2%, which is averaged out in the structure that is given."]}, "run_times": {"this_property": ["r²SCAN single point with independent-particle optics (8 atoms, 1,944 k-points, 972-point k-mesh for the optics, 144 bands, k·p interpolation between the k-points, spin-polarised): 2.7 min on 16 vCPUs (Intel Xeon)."]}}